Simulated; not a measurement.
{"formula": "Mn(PO4)(OH)", "space_group": "P-1", "property": "magnetic ground state among collinear orders", "method": {"name": "r²SCAN+U (U = 1.7 eV on Mn)", "program": "dft", "known_error": "On oxides and halides with a U in our tests, it told rightly whether a magnet has a net moment or is an antiferromagnet in 158 of 184, missed measured ordered moments by 0.3 μB on average, and gave an order to 10 of 11 that really have none. Its competing phases and elements may have used any of our builds. Put on one zero, their energies agreed within 0.13 meV per atom in nine of ten, but about one magnetic run in fifty ended in another state."}, "notes": ["The moments are spins alone, and a site's is that within a sphere whose radius is about 0.4 of its atom's shortest bond.", "A label such as Mn1 counts that element's sites, in the structure's order.", "In our tests on oxides, the gap in r²SCAN with a U missed measured ones by 0.5 eV on average, and was about as often too wide as too narrow."], "caution": "Some of these results are doubtful; see the notes after them.", "structure": {"cell": {"a": 5.094, "b": 5.094, "c": 7.023, "alpha": 106.29, "beta": 107.32, "gamma": 100.7}, "sites": [["Mn", "1a", 0, 0, 0], ["Mn", "1b", 0, 0, 0.5], ["H", "2i", 0.3102, 0.9294, 0.3028], ["P", "2i", 0.3231, 0.6742, 0.7553], ["O", "2i", 0.1096, 0.6876, 0.8689], ["O", "2i", 0.1032, 0.9103, 0.2547], ["O", "2i", 0.2461, 0.3721, 0.5935], ["O", "2i", 0.3193, 0.8931, 0.6383], ["O", "2i", 0.3694, 0.2467, 0.0848]], "relaxed_in": "r²SCAN+U (U = 1.7 eV on Mn)", "starting_structure": "a calculated one from the Alexandria database"}, "values": {"magnetic_order": "ferromagnetic", "kind_of_order_is_decided_in_this_method": true, "net_moment_μB_per_formula_unit": 3.0, "magnetisation_T": 0.44, "site_moments_μB": {"Mn1": 2.6, "Mn2": 2.61}, "list_of_orders": [{"order": "parallel spins", "energy_meV_per_magnetic_atom": 0}, {"order": "spins opposed in all of the Mn1–Mn2 pairs at 3.51 Å, all of the Mn1–Mn1 pairs at 5.09 Å and none of the Mn1–Mn2 pairs at 5.26 Å", "energy_meV_per_magnetic_atom": 2.3}, {"order": "spins opposed in none of the Mn1–Mn2 pairs at 3.51 Å, half of the Mn1–Mn1 pairs at 5.09 Å and none of the Mn1–Mn2 pairs at 5.26 Å", "energy_meV_per_magnetic_atom": 3.4}]}, "ground_state": {"method": "r²SCAN+U", "program": "dft", "energy_above_hull_meV_per_atom": 9}, "notes_on_the_results": {"notes": ["By their coarse meshes of k-points, the list's energies can be several meV off.", "This is the lowest state found from 14 collinear starts. The list's distances and energies, per Mn, are from rougher runs with fewer k-points, on the structure relaxed from parallel spins. With the two compared states relaxed and with the full k-points, the best other state lies 1.1 meV per Mn higher. The gap depends on the magnetic order: on the k-points of the final runs in r²SCAN+U, an order with opposed spins at +1.1 meV per Mn has a gap about 0.3 eV wider than the given order's. The list leaves out further states, from +4.2 up."]}}